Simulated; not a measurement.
{"property": "migration barrier of a dopant or an impurity", "host": "Y2O3", "host_structure": "bixbyite", "guest": "Mo", "defect": "interstitial Mo", "charge": 2, "unpaired_electrons": 2, "choice_of_charge": "A rough first look in r²SCAN tried the charges +6, +5, +4, +3 and +2. This one was taken as the lowest of those over part of the gap. It needn't be the stable one at a given Fermi level.", "definition": "The highest point of the lowest path that was found on which the guest can travel without end in at least one direction, counted from the defect's lowest form (a form is a relaxed local minimum), at a fixed charge and spin. As for diffusion in equilibrium, the path needn't pass through that form, though a guest that starts there has to get out of it first. The guest may take a host atom's site while that atom stays beside it (within 3.3 Å for the lowest form, unless the path has a lower one, and about 4.7 Å on the way, or 0.3 Å more in the larger cell). It leaves out the energy to form the defect, and any trapping at others.", "method": "Plane-wave PAW DFT in our DFT code, on the host's r²SCAN lattice, with the supercell fixed and all atoms free. Forms were relaxed from many starts and joined by climbing-image elastic bands, in r²SCAN at 420 eV, in 80 sites with one mean-value k-point. The search then went on from its low forms and hops in 320 sites with the Γ point. In all it took 456 relaxations and 305 bands in r²SCAN. r²SCAN's barrier is from single points on the deciding structures, at 520 eV with one mean-value k-point. HSE06's adds to each of those the change from r²SCAN to HSE06 in the 80-site cell, where both relaxed the forms and the bands. HSE06 had no search of its own. The number of unpaired electrons was held, and a path on which it changes could be lower. A charged cell has a uniform background, and no correction, which would nearly cancel in a barrier. There is no zero-point, thermal, spin–orbit or added dispersion term.", "known_errors": "Against measured barriers of interstitials, r²SCAN missed 13 in covalent semiconductors, mostly silicon, by 0.11 eV on average (at worst 0.75 too low); 5 of H, Li and He in TiO₂, SnO₂ and In₂O₃ by 0.42 eV on average (at worst 1.15 too low); and 10 loosely measured ones, most in nitrides, by 0.43 eV on average (at worst 1.15 too low). HSE06 did about as well. None was of a halogen or in HfO₂, ZrO₂ or Al₂O₃, and a measured barrier can include trapping or be along a harder direction. The search can miss a lower form or path. A second one, with other random starts and twice the effort, moved 3 of 97 barriers by over 0.1 eV. VASP, on the same structures, came within 0.02 eV of 18 r²SCAN barriers of closed-shell defects in hosts with a gap, on average, and 0.11 at worst.", "doubts": ["Some of these results are doubtful; see the notes after them."], "migration_barrier_eV": {"r2SCAN": 2.58, "HSE06": 2.74}, "r2SCAN_barrier_is_for_travel": "in all three dimensions, to within about 0.05 eV", "directions": {"about": "These are r²SCAN's as relaxed, and those by extent count from form A. Directions and planes are in the conventional cell, and stand for their equivalents, which together may span more dimensions than one path does. All but the lowest had a lighter search, and so are upper bounds.", "r2SCAN_barriers_by_extent_of_travel_eV": {"in all three dimensions": 2.59}}, "path": {"about": "Structures and energies here are r²SCAN's as relaxed, before the final single points, and energies count from form A. A letter stands for all of a form's copies by symmetry, and a hop may be taken either way. Up to five of the lowest forms are listed, with those on the path. Other atoms than those named may lie well off their sites.", "forms": {"A": {"r2SCAN_energy_eV": 0.0, "is": "Mo between the sites. Nearest to the guest are 6 O at 2.17 to 2.21 Å."}, "B": {"r2SCAN_energy_eV": 0.65, "is": "Mo between the sites. Nearest to the guest are 6 O at 2.17 to 2.30 Å and 1 Y at 2.67 Å."}, "C": {"r2SCAN_energy_eV": 0.93, "is": "Mo between the sites, with a displaced Y atom 2.8 Å from it. Nearest to the guest are 3 O at 1.94 Å."}, "D": {"r2SCAN_energy_eV": 1.21, "is": "Mo between the sites. Nearest to the guest are 6 O at 2.10 to 2.29 Å."}, "E": {"r2SCAN_energy_eV": 2.11, "is": "Mo 0.9 Å from a site of Y, with a displaced Y atom 2.7 Å from it. Nearest to the guest are 3 O at 1.97 to 1.99 Å and 1 O at 2.26 Å."}}, "hops": [{"hop": 1, "between": ["D", "B"], "largest_moves": "Mo by 2.3 Å", "r2SCAN_energies_along_it_eV": [1.21, 1.58, 2.15, 2.63, 2.12, 1.28, 0.65], "is_the_highest": true, "its_moments_or_occupations_change_on_the_way": true}], "a_sequence_of_hops_that_repeats": [1, 1], "at_the_highest_saddle": "Nearest to the guest are 4 O at 2.00 to 2.32 Å.", "r2SCAN_top_of_the_lowest_path_found_that_passes_through_A_as_relaxed_eV": 3.11}, "other_spins_with_energies_over_this_lowest_form": [{"unpaired_electrons": 4, "lowest_form_eV": {"r2SCAN": 1.46, "HSE06": 1.47}, "top_of_its_path_eV": {"r2SCAN": 2.21, "HSE06": 2.28}}, {"unpaired_electrons": 0, "is_a_closed_shell": true, "lowest_form_eV": {"r2SCAN_in_the_smaller_cell": 0.43}, "top_of_its_path_eV": {"r2SCAN_in_the_smaller_cell": 3.4}}], "r2SCAN_as_relaxed_by_sites_in_the_supercell_eV": {"80": 2.86, "320": 2.58, "80, for the larger cell's form and saddle": 2.85}, "structures": {"about": "The cells are the host's r²SCAN ones. The atoms are those within 4.5 Å of the guest, in Å from it, as r²SCAN relaxed them. The saddle needn't lie beside the lowest form.", "space_group": "Ia-3 (206)", "conventional_cell_ang": [[10.609, 0.0, 0.0], [0.0, 10.609, 0.0], [0.0, 0.0, 10.609]], "supercell_ang": [[-10.609, 10.609, 10.609], [10.609, -10.609, 10.609], [10.609, 10.609, -10.609]], "lowest_form": ["Mo 0.00 0.00 0.00", "O -1.24 1.03 1.46", "O 1.24 -1.03 -1.46", "O 1.09 -1.45 1.25", "O -1.09 1.45 -1.25", "O 1.48 1.22 1.09", "O -1.48 -1.22 -1.09", "Y 0.00 -2.80 -0.32", "Y 0.00 2.80 0.32", "Y 2.87 -0.32 0.03", "Y -2.87 0.32 -0.03", "Y 0.34 0.01 2.87", "Y -0.34 -0.01 -2.87", "O 1.16 3.72 -1.29", "O -1.16 -3.72 1.29", "O 3.73 1.29 -1.15", "O -3.73 -1.29 1.15", "O 1.29 1.16 -3.74", "O -1.29 -1.16 3.74"], "highest_saddle": ["Mo 0.00 0.00 0.00", "O 0.10 1.61 -1.18", "O -0.27 -1.30 1.53", "O 1.84 -0.59 -0.91", "O -0.74 1.52 1.59", "O -2.56 -0.74 -0.78", "Y 1.41 -2.48 0.47", "Y -2.68 0.81 0.86", "Y 1.03 0.33 2.76", "Y 1.02 0.41 -2.84", "Y 0.71 3.12 0.38", "O 2.24 1.90 1.50", "O 2.60 -1.03 1.91", "O -0.24 -3.49 -0.62", "Y 3.62 0.40 0.43", "O -0.64 -0.98 -3.49", "Y -1.57 -2.53 -2.18", "O -3.14 2.11 -0.80", "Y -1.62 2.73 -2.33", "O -3.34 -0.87 2.01", "Y -1.69 -2.00 3.14", "O -0.17 -0.69 4.34", "O -0.27 1.89 -3.97"]}, "notes_on_the_results": {"doubts": ["If the spin changes on the way, to 4 unpaired electrons, the barrier in r²SCAN could be as low as 2.21 eV. The crossing between the spins wasn't calculated.", "If the spin changes on the way, to 4 unpaired electrons, the barrier in HSE06 could be as low as 2.28 eV. The crossing between the spins wasn't calculated."]}, "warnings_in_any_run_including_those_set_aside": {"cutoff_below_recommended": "The cutoff of 420 eV is below the recommended 500 eV.", "changed_orbitals": "An atom's p, d or f electrons moved to other orbitals or atoms between two SCF runs.", "changed_spin": "The magnetic moment of an atom or the cell changed by 0.5 Bohr magnetons between two SCF runs.", "neb_electronic_states": "The barrier may be based on energies from two different electronic states.", "neb_end_point": "The last end point is at least 0.154 eV higher than another geometry on the same side of the energy maximum, so the barrier from this end point is underestimated."}, "run_times": ["a first look at one charge, with several r²SCAN relaxations side by side, in our DFT code (81 atoms): 364 s on 16 vCPUs (AMD EPYC).", "a stretch of the search, which is many r²SCAN relaxations and elastic bands, in our DFT code, 13 runs (81 atoms): 4,271 to 6,915 s each on 16 vCPUs (AMD EPYC).", "r²SCAN single point, in our DFT code, 12 runs (81 atoms): 11 to 40 s each on 16 vCPUs (AMD EPYC).", "a stretch of the search, which is many r²SCAN relaxations and elastic bands, in our DFT code, 5 runs (321 atoms): 2,693 to 6,787 s each on 32 vCPUs (AMD EPYC).", "r²SCAN single point, at the higher cutoff and on the finer mesh, in our DFT code, 7 runs (321 atoms): 316 to 565 s each on 16 vCPUs (AMD EPYC).", "relaxations in r²SCAN and then in HSE06, in our DFT code, 4 runs (81 atoms): 202 to 244 s each on 16 vCPUs (AMD EPYC).", "elastic bands in r²SCAN and then in HSE06, with their ends' relaxations, in our DFT code, 3 runs (81 atoms): 951 to 3,201 s each on 16 vCPUs (AMD EPYC).", "HSE06 single point, in our DFT code, 2 runs (81 atoms): 104 to 183 s each on 16 vCPUs (AMD EPYC)."]}